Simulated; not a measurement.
{"formula": "BiNiO3", "space_group": "R3", "property": "Bader charges", "method": {"name": "r²SCAN+U (U = 2.4 eV on Ni), with Bader's analysis of the density", "program": "our DFT code", "known_error": "In our tests on over 100 crystals, our DFT code's and VASP's mean charges of an element differed by 0.01 e in the median, and by about 0.3 e at most, in perchlorates, where our DFT code's match a calculation with all the electrons."}, "notes": ["Sites are numbered by element in the order of the structure's list, and are given only where an element's atoms differ by 0.05 e or more.", "A Bader charge is not an oxidation state: in a salt it's usually smaller, and in an alloy it also counts how the atoms share the space.", "Our own script averages the atoms' charges, and gives any maximum of the density on a bond between two like atoms of a non-metal or metalloid to those atoms.", "Electrons between the atoms, as in an electride, count as an atom's unless the density has a maximum there.", "The values leave out spin–orbit coupling.", "The remaining notes are on the crystal's structure and ground state.", "The crystal's structure is within 0.1 Å of space group R3c.", "r²SCAN+U can choose the wrong magnetic order, or give one to a crystal that really has none."], "caution": "The crystal's structure or ground state is in some doubt; see the notes after the results.", "values": {"mean_charges_e": {"Bi": 1.98, "Ni": 1.44, "O": -1.14}, "charges_of_unlike_sites_e": {"Ni1": 1.4, "Ni2": 1.47}, "mean_basin_volumes_Å3": {"Bi": 16.7, "Ni": 7.6, "O": 11.2}}, "structure": {"cell": {"a": 5.478, "c": 13.364}, "sites": [["Bi", "3a", 0, 0, 0], ["Bi", "3a", 0, 0, 0.4988], ["Ni", "3a", 0, 0, 0.2258], ["Ni", "3a", 0, 0, 0.7226], ["O", "9b", 0.1079, 0.7627, 0.7962], ["O", "9b", 0.1117, 0.3565, 0.298]], "relaxed_in": "r²SCAN+U (U = 2.4 eV on Ni)", "starting_structure": "a calculated one from the Materials Project"}, "ground_state": {"method": "r²SCAN+U", "program": "our DFT code", "energy_above_hull_meV_per_atom": 75, "magnetic_order": "ferromagnetic", "kind_of_order_is_decided_in_this_method": false}, "notes_on_the_results": {"notes": ["The remaining notes are on the crystal's structure and ground state.", "Started from a learned potential's guess instead, DFT relaxes the crystal into another form, with space group R3 and 12.31 Å³ per atom, which is 38 meV per atom lower.", "Another structure of this formula, one from the Materials Project in space group P2_1/m, lies 42 meV per atom below the crystal.", "The Ni ions lie on a symmetry axis and, by a rough count from the net moment, may have their d level partly filled, and no run started from a Jahn–Teller distortion that alternates from ion to ion. So r²SCAN+U could have missed a gap that needs such a distortion, or an order of the orbitals or charges.", "The crystal comes out as a metal with its U, which suits insulators: a U favours moments, and an order of charges or orbitals that would open a gap can be missed."]}, "run_times": {"this_property": ["Our DFT code, r²SCAN+U single point with Bader charges (10 atoms, 10×10×10 k-mesh, spin-polarised): 2.1 min on 16 vCPUs (Intel Xeon)."]}}